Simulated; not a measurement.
{"formula": "(NH4)2VOF4", "space_group": "Pna2_1", "property": "band gap", "method": {"name": "HSE06, without phonons or spin–orbit coupling", "program": "dft", "known_error": "In our tests on seven magnetic oxides of Ti or V, HSE06's gap was 0.9 to 2.2 eV wider than the measured one."}, "notes": ["Excitations within a partly filled d shell can absorb light far below this gap.", "Coordinates of k are in the reciprocal axes of the conventional cell.", "The remaining notes are on the crystal's structure and ground state.", "r²SCAN+U+rVV10 can choose the wrong magnetic order, or give one to a crystal that really has none.", "A U can give moments to a compound with one d electron that really has none, as it does the metal SrVO₃, and VO₂, whose ions really pair."], "caution": "The crystal's structure or ground state is in some doubt; see the notes after the results.", "structure": {"cell": {"a": 7.562, "b": 11.701, "c": 5.7}, "sites": [["N", "4a", 0.0079, 0.233, 0], ["N", "4a", 0.1599, 0.4103, 0.4927], ["H", "4a", 0.0259, 0.7784, 0.6734], ["H", "4a", 0.0384, 0.1555, 0.9281], ["H", "4a", 0.0483, 0.3685, 0.5475], ["H", "4a", 0.092, 0.7282, 0.4069], ["H", "4a", 0.1138, 0.2876, -0.0068], ["H", "4a", 0.1531, 0.4236, 0.3149], ["H", "4a", 0.1735, 0.488, 0.5783], ["H", "4a", 0.2286, 0.8621, 1.0232], ["V", "4a", 0.1683, 0.0709, 0.5145], ["O", "4a", 0.2006, 0.6333, 0.1984], ["F", "4a", -0.0028, 0.1898, 0.4701], ["F", "4a", 0.0055, 1.0112, 0.7554], ["F", "4a", 0.2118, 0.6107, 0.7331], ["F", "4a", 0.221, 0.4229, 1.0037]], "relaxed_in": "r²SCAN+U+rVV10 (U = 1 eV on V)", "starting_structure": "a calculated one from the Materials Project"}, "values": {"band_gap_eV": 4.1, "gap_type": "direct", "valence_top_at": "zone-boundary point k = (0.5, 0.5, 0)", "conduction_bottom_at": "zone-boundary point k = (0.5, 0.5, 0)", "least_direct_gap_eV": 4.1, "sizes_of_the_largest_moments_within_atomic_spheres_μB": {"V": 0.73}}, "ground_state": {"method": "r²SCAN+U+rVV10", "program": "dft", "energy_above_hull_meV_per_atom": 8, "band_gap_eV": 2.27, "magnetic_order": "ferromagnetic", "kind_of_order_is_decided_in_this_method": false}, "notes_on_the_results": {"notes": ["Both edges belong to the majority spin.", "The remaining notes are on the crystal's structure and ground state.", "The magnetic order is undecided, since the lowest states are too close to rank with confidence."]}, "run_times": {"this_property": ["HSE06 single point with band energies (64 atoms, 18 k-points, bands at 6 k-points, spin-polarised): 2.9 min on 16 vCPUs (AMD EPYC)."]}}